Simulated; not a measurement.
{"fragment": "O", "formula": "O", "covered_by": "CH2CHCH2*, 3 in the cell, or 2.9 a nm²", "face": "Ru(0001)", "about": "Part of a network of reactions for the thermal atomic layer deposition of Ru on itself. The slab was cut from the crystal at rev-vdW-DF2's lattice (a = 2.711, c = 4.276 Å), and is 6.4 Å thick, with its lowest 50% of atoms held. In rev-vdW-DF2's tests of this slab with Cl, CO and an adatom, a finer k-mesh than the energies' moved an energy of adsorption by up to 0.01 eV (0.5%), a wider cell (where the site was the same) by 0.01 eV (0.6%), and more held layers by 0.07 eV (3.3%), where the percentages are of those energies' mean size.", "method": "Plane-wave PAW DFT in our DFT code. rev-vdW-DF2 made the structures and vibrations, from starts that learned potentials proposed, and r²SCAN+rVV10, optB88-vdW and RPBE are single points on those structures. optB88-vdW is close kin to rev-vdW-DF2, so their agreement shows little. RPBE has no dispersion, so it binds large fragments too weakly, to the slab and to each other. A star marks what is adsorbed. Energies are electronic, with no zero-point energy unless they say so. PET-MAD ran with D3 dispersion. The slab is Ru64, with its lowest 32 atoms held, in a cell of 1.02 nm² by 22.5 Å, with a dipole correction. Its k-mesh is 2×2 shifted for structures and 3×3 shifted for energies, which are extrapolated from a Gaussian smearing of 0.2 eV. Each energy had a search for lower electronic states. rev-vdW-DF2's also tested for a magnet, and the other methods have spin only where it found one. In a bond or a structure the slab's atoms are marked (s) and the layer's (l), and z is from the slab's highest atom under the layer alone. Atoms count as bonded within 1.22 times the sum of their covalent radii plus 0.1 Å, and hollows of different stacking aren't told apart. Wavenumbers are with the slab held still, so by the reduced mass the stretch of a bond to one of its atoms is too low, by up to about half where that atom is much the lighter. The layer is held still too, so the stretch of a heavy atom's bond to one of its light atoms can be several times too low. The layer's copies are spectators, and whatever the equation names is added to them. Every structure has that same count, which stay whole on the slab but are arranged anew, and its energy is taken against the layer alone, as its own search arranged it, which needn't be the lowest way. What is added can squeeze the spectators into the rest of a small cell, which can cost more than on a wide face at this coverage. Only a metal atom that is added, bare or in a complex, may bond to spectators, and not if one of its ligands is their like. Any other bond to one counts as another species, and so as another step. Whether such a layer would form, or last at a process's temperature, isn't tested here.", "the_layer_alone_in_rev-vdW-DF2": {"copies_by_their_bonds": {"C to 1 Ru (×3)": 2, "C to 1 Ru; C to 2 Ru (×2)": 1}}, "known_errors": ["Against 9 binding energies of H, O and small molecules on Ru, Rh and Ir, derived from measurements, the mean absolute error was 0.33 eV (29% of the mean size) in rev-vdW-DF2, 0.49 (43%) in r²SCAN+rVV10, 0.33 (29%) in optB88-vdW and 0.29 (25%) in RPBE. In rev-vdW-DF2, all of them were too strong. RPBE's error is mostly that of NH₃ and two alkanes, which it binds too weakly or not at all. In rev-vdW-DF2, 7 differences between them of over 0.2 eV (0.61 on average) were 25% off, and 100% had the right sign. So rev-vdW-DF2 missed our pass mark (0.2 eV and 25%, with differences under 50% off and 85% right in sign). Trends between faces are barely tested. No measured case had a halogen, a precursor or a large ligand, or was on Mo or a compound.", "That check is of clean faces. Among spectators only two values were checked, water's binding among O on Ru and CO's barrier to burning among O on Rh (with 0.44 of a layer, against the measured 0.5), and the mean absolute error was 0.18 eV (20% of the mean size) in rev-vdW-DF2, 0.33 (37%) in r²SCAN+rVV10, 0.18 (21%) in optB88-vdW and 0.27 (30%) in RPBE. These are too few for a pass.", "A lower arrangement may exist. A fragment that is no step's reactant has seldom had such a start.", "Of 161 random states and tops on covered faces, a search twice as long from another seed found one lower by over 0.1 eV for 29 (18%), by 1.12 eV at most, and only a higher one for 25. It found one for 1 of the 2 that had none.", "In 14 random cases with no spin in the narrower cells, VASP's r²SCAN+rVV10 gave the saddles' heights over their two ends within 0.008 eV of this program's on average (1.0% of their mean size), and 0.04 eV at worst."], "search": "The learned potential PET-MAD relaxed 72 starts, and then 32 changes to the lowest. Some were set aside, as a spectator broke up (11 starts). Another learned potential relaxed the lowest again. DFT relaxed 3 of the proposed structures.", "reaction": "H2O(g) → O* + H2(g)", "its_energy_eV": {"covered": {"rev-vdW-DF2": -0.64, "r²SCAN+rVV10": -0.67, "optB88-vdW": -0.78, "RPBE": -0.27, "range": "0.51 eV, 86% of their mean size (0.14 eV without RPBE)", "signs": "agree"}, "clean": {"rev-vdW-DF2": -0.63, "r²SCAN+rVV10": -0.72, "optB88-vdW": -0.68, "RPBE": -0.18}}, "rise_from_the_clean_face_eV": {"rev-vdW-DF2": -0.01, "r²SCAN+rVV10": 0.05, "optB88-vdW": -0.1, "RPBE": -0.09, "range": "0.15 eV, of values near zero (0.15 eV without RPBE)", "signs": "differ"}, "in_rev-vdW-DF2": {"bonded": "O to 3 Ru", "bonded_on_the_clean_face": "O to 3 Ru", "bonds_to_the_slab_Å": {"O1–Ru(s)": [2.01, 2.01, 2.02]}, "bader_charge_e": -0.89, "work_function_eV": {"the_layer_alone": 3.92, "with_it": 4.08}, "wavenumbers_cm-1": "373 375 452", "to_the_nearest_spectators_Å": ["O1–H(l) 2.56", "O1–H(l) 2.56", "O1–H(l) 2.56"], "structure_Å": "O1 0.00 0.00 1.18; Ru(s) -1.39 -0.82 -0.03; Ru(s) -0.02 1.62 -0.03; Ru(s) 1.41 -0.78 -0.03; H(l) 1.81 1.20 2.54; H(l) -1.93 0.98 2.54; H(l) 0.11 -2.16 2.54"}, "run_times": ["a search for a fragment's layers with the learned potential PET-MAD (136 atoms): 3,846 s on 16 vCPUs (AMD EPYC).", "anneals by molecular dynamics, and relaxations with a learned potential, and not DFT (88 atoms): 125 s on one shared H100.", "relaxations with a learned potential, and not DFT, 2 runs (88 to 89 atoms): 2 s each on one shared H100.", "rev-vdW-DF2 relaxation of a slab in our DFT code, 7 runs (88 to 89 atoms): 56 to 194 s each on 16 vCPUs (AMD EPYC).", "rev-vdW-DF2 single point on a slab in our DFT code, with a search for lower electronic states, 4 runs (88 to 89 atoms): 33 to 557 s each on 16 vCPUs (AMD EPYC, Intel Xeon).", "a search for a fragment's poses with the learned potential PET-MAD (65 atoms): 27 s on 16 vCPUs (AMD EPYC).", "a search for a fragment's poses among spectators with the learned potential PET-MAD (89 atoms): 226 s on 16 vCPUs (AMD EPYC).", "r²SCAN+rVV10 single point on a slab in our DFT code, with a search for lower electronic states, 2 runs (88 to 89 atoms): 179 to 201 s each on 16 vCPUs (AMD EPYC, Intel Xeon).", "optB88-vdW single point on a slab in our DFT code, with a search for lower electronic states, 2 runs (88 to 89 atoms): 55 to 106 s each on 16 vCPUs (AMD EPYC, Intel Xeon).", "RPBE single point on a slab in our DFT code, with a search for lower electronic states, 2 runs (88 to 89 atoms): 50 to 78 s each on 16 vCPUs (Intel Xeon).", "rev-vdW-DF2 force constants of an adsorbate by finite differences in our DFT code (89 atoms): 90 s on 16 vCPUs (AMD EPYC)."]}